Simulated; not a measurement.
{"material": "ZrO2 with Mg on 6.25% of the cation sites and W on 6.25% of the cation sites, stress-free", "wanted": "its permittivity, stiffness and piezoelectric constants", "series": ["Fluorite oxides with 2 Mg on cation sites and 2 W on cation sites, in a cell of 32 formula units, stress-free: the host changes", "ZrO2 with n Mg on cation sites and n W on cation sites, in a cell of 32 formula units, stress-free: the number n changes", "ZrO2 with 2 X on cation sites and 2 W on cation sites, in a cell of 32 formula units, stress-free: the element X changes"], "method": "Plane-wave PAW DFT in our DFT code, at 0 K, in a neutral periodic cell of 32 formula units, Zr28Mg2W2O64, with a smooth cutoff centred at 570 eV (510 in HSE06). Structures were searched with the learned potential PET-MAD, and relaxed on the forces of r²SCAN+rVV10. The cations are in one fixed quasi-random arrangement. The search for the tetragonal phase leans against forms in which Hf and Zr lose their eighth bond, so such a form can lie lower. The cell's edges are relaxed and its angles held, but for the monoclinic one. Values in r²SCAN, PBEsol, LDA and HSE06 are each relaxed again in that functional, on its own lattice. Gaps are between the last filled and the first empty level on four k-points that include Γ, after a search for lower electronic states. Optical permittivities and Born charges are by perturbation theory, on k-points that our DFT code refines. The ions' harmonic response, the stiffness and the Berry phases are by finite differences on the k-point (¼, ¼, ¼), and in HSE06 on those four points.", "definitions": "Permittivities are relative and at fixed strain, stiffnesses are at fixed field, and piezoelectric constants are the proper ones. All are those of one domain, with no part from moving walls, hopping defects or a change of phase. Axes 1, 2 and 3 are x, y and z, which lie along or near each cell's a, b and c. In the polar phase a is the long axis, and c points along the polarisation as counted from the fluorite structure. The tetragonal phase has a cell like the fluorite's, and its fourfold axis is that of its largest shift, which is usually a. d33f is along c, with the plane across it clamped. A mean is a third of the trace. The effective polar frequency is that at which one vibration with all the Born charges' strength would give the ions' part of the permittivity. The shifts are means along axis 3, for a field or a strain along it, and linearity is tested only there. Coordinations are Hoppe's effective ones.", "known_errors": ["Mean errors of r²SCAN+rVV10 against measurements at room temperature, with marks that were set beforehand: monoclinic and polar fluorites' static permittivity, 17% on 4 values (mark 25%); bulk yttria-stabilised zirconia's static permittivity, 21% on 4 values (mark 20%) and 44% on 1 change with doping, which misses; doped tetragonal and cubic films' static permittivity, 41% on 6 values (mark 25%), which misses; yttria-stabilised zirconia's optical permittivity, 9% on 1 value (mark 10%).", "For HfO2 and its alloys alone, the sizes were off by these amounts: static permittivity −31 to +145% (8 values).", "For ZrO2 and its alloys alone, the sizes were off by these amounts: static permittivity −11 to +27% (6 values); optical permittivity +9% (1 value).", "Laboratories differ by up to about half on these permittivities. Stiffnesses, piezoelectric constants, strained films and uncompensated vacancies weren't checked against measurements.", "Against denser k-meshes, in one or two doped cells, the semilocal permittivities, stiffnesses and e33 moved by 0.2% at most, and the shears' e by under 2%, but the one k-point splits tetragonal HfO2's two equal principal values by up to 6%.", "In 16 polar cells VASP, along our DFT code's patterns of shifts, differed on average by 2.9% in the ions' part of ε33, 3.7% in e33 and 0.6% in C33.", "In 3 doped hafnias, the standard deviation between two or three quasi-random arrangements was 0 to 2% in the monoclinic phase's mean static permittivity, 1 to 5% in the polar one's, 18 to 39% in the tetragonal one's and 7 to 43% in e33.", "In 5 doped zirconias, the standard deviation between two or three quasi-random arrangements was 0 to 1% in the monoclinic phase's mean static permittivity, 1 to 10% in the polar one's, 2 to 7% in the tetragonal one's and 3 to 32% in e33."], "doubts": ["Some of these results are doubtful; see the notes after them."], "phases": {"polar orthorhombic (Pca2₁)": {"mean_static_permittivity": {"r²SCAN+rVV10": 26.0, "r²SCAN": 27.4, "PBEsol": 27.3, "LDA": 25.3, "HSE06": 26.7}, "static_permittivity_11_22_33": {"r²SCAN+rVV10": [21.6, 27.6, 28.8], "r²SCAN": [22.0, 29.4, 30.7], "PBEsol": [22.9, 29.6, 29.3], "LDA": [21.6, 27.2, 27.1], "HSE06": [21.2, 28.8, 30.2]}, "mean_optical_permittivity": {"r²SCAN+rVV10": 5.09, "r²SCAN": 5.05, "PBEsol": 5.56, "LDA": 5.55, "HSE06": 4.69}, "e33_C_per_m2": {"r²SCAN+rVV10": -1.8, "r²SCAN": -1.81, "PBEsol": -1.65, "LDA": -1.82, "HSE06": -1.86}, "e31_C_per_m2": {"r²SCAN+rVV10": -2.29, "r²SCAN": -2.9, "PBEsol": -2.09, "LDA": -1.56, "HSE06": -3.25}, "e32_C_per_m2": {"r²SCAN+rVV10": -1.96, "r²SCAN": -2.11, "PBEsol": -1.8, "LDA": -1.68, "HSE06": -2.15}, "e15_C_per_m2": {"r²SCAN+rVV10": -0.33, "r²SCAN": -0.43, "PBEsol": -0.32, "LDA": -0.22, "HSE06": -0.49}, "e24_C_per_m2": {"r²SCAN+rVV10": 0.73, "r²SCAN": 0.7, "PBEsol": 0.78, "LDA": 0.79, "HSE06": 0.58}, "d33_pm_per_V": {"r²SCAN+rVV10": -2.8, "r²SCAN": -2.5, "PBEsol": -2.6, "LDA": -3.5, "HSE06": -2.6}, "d31_pm_per_V": {"r²SCAN+rVV10": -5.2, "r²SCAN": -8.8, "PBEsol": -4.8, "LDA": -2.2, "HSE06": -11.5}, "d32_pm_per_V": {"r²SCAN+rVV10": -2.7, "r²SCAN": -2.6, "PBEsol": -2.6, "LDA": -2.4, "HSE06": -2.2}, "d15_pm_per_V": {"r²SCAN+rVV10": -4.2, "r²SCAN": -6.3, "PBEsol": -4.3, "LDA": -2.6, "HSE06": -7.8}, "d24_pm_per_V": {"r²SCAN+rVV10": 9.0, "r²SCAN": 8.8, "PBEsol": 10.2, "LDA": 9.8, "HSE06": 6.9}, "d33f_pm_per_V": {"r²SCAN+rVV10": -5.0, "r²SCAN": -5.08, "PBEsol": -4.74, "LDA": -5.04, "HSE06": -5.16}, "C11_C22_C33_GPa": {"r²SCAN+rVV10": [328, 366, 360], "r²SCAN": [285, 360, 359], "PBEsol": [322, 354, 349], "LDA": [368, 375, 361], "HSE06": [263, 369, 368]}, "C23_C13_C12_GPa": {"r²SCAN+rVV10": [117, 91, 125], "r²SCAN": [113, 74, 106], "PBEsol": [117, 95, 126], "LDA": [126, 115, 150], "HSE06": [113, 63, 96]}, "C44_C55_C66_GPa": {"r²SCAN+rVV10": [82, 78, 112], "r²SCAN": [79, 69, 105], "PBEsol": [76, 74, 107], "LDA": [81, 84, 117], "HSE06": [82, 65, 105]}, "Hill_bulk_and_shear_moduli_GPa": {"r²SCAN+rVV10": [191, 100], "r²SCAN": [175, 95], "PBEsol": [189, 95], "LDA": [209, 102], "HSE06": [167, 95]}, "gap_eV": {"r²SCAN+rVV10": 2.98, "r²SCAN": 3.01, "PBEsol": 2.61, "LDA": 2.58, "HSE06": 4.18}, "lattice_constants_A": {"r²SCAN+rVV10": [5.26, 5.035, 5.068], "r²SCAN": [5.28, 5.047, 5.083], "PBEsol": [5.247, 5.028, 5.058], "LDA": [5.199, 4.992, 5.017], "HSE06": [5.267, 5.033, 5.07]}, "what_explains_them_in_r²SCAN+rVV10": {"volume_per_cation_site_A3": 33.56, "density_g_per_cm3": 6.177, "by_element": {"Mg": {"coordination": 6.1, "bond_A": 2.142, "bader_charge_e": 1.78, "mean_born_charge_e": 2.38, "shift_against_O_pm_per_MV_per_cm": 0.85, "shift_against_O_pm_per_percent_of_strain": -1.31}, "Zr": {"coordination": 6.6, "bond_A": 2.139, "bader_charge_e": 2.69, "mean_born_charge_e": 5.38, "shift_against_O_pm_per_MV_per_cm": 0.99, "shift_against_O_pm_per_percent_of_strain": -1.26}, "W": {"coordination": 6.3, "bond_A": 1.966, "bader_charge_e": 3.14, "mean_born_charge_e": 6.69, "shift_against_O_pm_per_MV_per_cm": 0.76, "shift_against_O_pm_per_percent_of_strain": -0.96}, "O": {"coordination": 3.3, "bond_A": 2.12, "bader_charge_e": -1.33, "mean_born_charge_e": -2.64}}, "largest_shear_stress_that_the_held_shape_leaves_GPa": 0.7, "anions'_mean_polar_shift_A": 0.274, "effective_polar_frequency_per_cm": 299, "ions'_part_of_the_permittivity_33": {"linear": 23.7, "between fields of ±1 MV/cm": 23.8}, "with_the_ions_clamped": {"e33_C_per_m2": 0.63, "C33_GPa": 428}, "ions'_part_of_e33_C_per_m2": {"linear": -2.43, "between strains of ±0.5%": -2.44}}}, "tetragonal (P4₂/nmc)": {"mean_static_permittivity": {"r²SCAN+rVV10": 43.6, "r²SCAN": 48.7, "PBEsol": 44.8, "LDA": 41.6, "HSE06": 46.5}, "static_permittivity's_principal_values": {"r²SCAN+rVV10": [19.7, 49.3, 61.6], "r²SCAN": [19.7, 52.5, 74.0], "PBEsol": [21.3, 50.6, 62.4], "LDA": [21.6, 49.1, 54.0], "HSE06": [19.5, 48.8, 71.3]}, "mean_optical_permittivity": {"r²SCAN+rVV10": 5.03, "r²SCAN": 4.99, "PBEsol": 5.49, "LDA": 5.52, "HSE06": 4.63}, "Hill_bulk_and_shear_moduli_GPa": {"r²SCAN+rVV10": [166, 45]}, "gap_eV": {"r²SCAN+rVV10": 3.33, "r²SCAN": 3.37, "PBEsol": 2.96, "LDA": 2.86, "HSE06": 4.5}, "lattice_constants_A": {"r²SCAN+rVV10": [5.248, 5.079, 5.071], "r²SCAN": [5.28, 5.089, 5.083], "PBEsol": [5.23, 5.071, 5.062], "LDA": [5.16, 5.033, 5.024], "HSE06": [5.276, 5.073, 5.071]}, "share_of_Hf_and_Zr_with_eight_bonds_of_those_that_vacancies_allow": {"r²SCAN+rVV10": 0.68, "r²SCAN": 0.57, "PBEsol": 0.64, "LDA": 0.75, "HSE06": 0.54}, "what_explains_them_in_r²SCAN+rVV10": {"volume_per_cation_site_A3": 33.79, "density_g_per_cm3": 6.134, "by_element": {"Mg": {"coordination": 5.4, "bond_A": 2.114, "bader_charge_e": 1.77, "mean_born_charge_e": 2.33, "shift_against_O_pm_per_MV_per_cm": 2.52}, "Zr": {"coordination": 6.4, "bond_A": 2.138, "bader_charge_e": 2.69, "mean_born_charge_e": 5.42, "shift_against_O_pm_per_MV_per_cm": 2.46}, "W": {"coordination": 5.2, "bond_A": 1.883, "bader_charge_e": 3.14, "mean_born_charge_e": 6.83, "shift_against_O_pm_per_MV_per_cm": 0.86}, "O": {"coordination": 3.0, "bond_A": 2.105, "bader_charge_e": -1.33, "mean_born_charge_e": -2.66}}, "largest_shear_stress_that_the_held_shape_leaves_GPa": 0.2, "anions'_mean_tetragonal_shift_along_a_b_c_A": [0.31, 0.04, 0.01], "effective_polar_frequency_per_cm": 220, "ions'_part_of_the_permittivity_33": {"linear": 54.3, "between fields of ±1 MV/cm": 55.2}}}, "monoclinic (P2₁/c)": {"mean_static_permittivity": {"r²SCAN+rVV10": 20.7, "r²SCAN": 21.2, "PBEsol": 21.7, "LDA": 20.3, "HSE06": 20.5}, "static_permittivity's_principal_values": {"r²SCAN+rVV10": [16.7, 22.0, 23.5], "r²SCAN": [17.1, 22.4, 24.0], "PBEsol": [17.5, 22.8, 24.7], "LDA": [16.6, 21.3, 23.2], "HSE06": [16.7, 21.5, 23.1]}, "mean_optical_permittivity": {"r²SCAN+rVV10": 4.94, "r²SCAN": 4.9, "PBEsol": 5.37, "LDA": 5.37, "HSE06": 4.54}, "Hill_bulk_and_shear_moduli_GPa": {"r²SCAN+rVV10": [162, 86]}, "gap_eV": {"r²SCAN+rVV10": 2.92, "r²SCAN": 2.91, "PBEsol": 2.53, "LDA": 2.53, "HSE06": 4.05}, "lattice_constants_A": {"r²SCAN+rVV10": [5.274, 5.109, 5.203], "r²SCAN": [5.317, 5.134, 5.195], "PBEsol": [5.279, 5.11, 5.186], "LDA": [5.22, 5.066, 5.156], "HSE06": [5.311, 5.13, 5.169]}, "what_explains_them_in_r²SCAN+rVV10": {"angles_deg": [90.0, 90.0, 99.0], "volume_per_cation_site_A3": 34.62, "density_g_per_cm3": 5.988, "by_element": {"Mg": {"coordination": 5.6, "bond_A": 2.117, "bader_charge_e": 1.77, "mean_born_charge_e": 2.39, "shift_against_O_pm_per_MV_per_cm": 0.76}, "Zr": {"coordination": 6.6, "bond_A": 2.136, "bader_charge_e": 2.68, "mean_born_charge_e": 5.31, "shift_against_O_pm_per_MV_per_cm": 0.6}, "W": {"coordination": 6.4, "bond_A": 1.971, "bader_charge_e": 3.14, "mean_born_charge_e": 6.9, "shift_against_O_pm_per_MV_per_cm": 0.64}, "O": {"coordination": 3.3, "bond_A": 2.121, "bader_charge_e": -1.33, "mean_born_charge_e": -2.61}}, "largest_shear_stress_that_the_held_shape_leaves_GPa": 0.3, "effective_polar_frequency_per_cm": 340, "ions'_part_of_the_permittivity_33": {"linear": 17.0, "between fields of ±1 MV/cm": 17.0}}}}, "changes": {"from": "ZrO2, stress-free", "the polar phase's mean static permittivity": {"r²SCAN+rVV10": 1.0, "r²SCAN": 1.6, "PBEsol": 0.9, "LDA": 0.8, "HSE06": 1.9, "methods_agree_on_the_sign": "yes"}, "the polar phase's e33, in C/m²": {"r²SCAN+rVV10": -0.14, "r²SCAN": -0.33, "PBEsol": -0.09, "LDA": -0.04, "HSE06": -0.45, "methods_agree_on_the_sign": "yes"}, "the polar phase's d33 with its plane clamped, in pm/V": {"r²SCAN+rVV10": -0.57, "r²SCAN": -1.18, "PBEsol": -0.45, "LDA": -0.28, "HSE06": -1.6, "methods_agree_on_the_sign": "yes"}, "the tetragonal phase's mean static permittivity": {"r²SCAN+rVV10": -5.1, "r²SCAN": -8.1, "PBEsol": -6.7, "LDA": 1.4, "HSE06": -5.8, "methods_agree_on_the_sign": "no"}, "the monoclinic phase's mean static permittivity": {"r²SCAN+rVV10": 0.9, "r²SCAN": 1.1, "PBEsol": 1.1, "LDA": 0.8, "HSE06": 1.3, "methods_agree_on_the_sign": "yes"}}, "r²SCAN+rVV10_structure_of_the_polar_phase": {"cell_A": [[10.52, 0.0, 0.0], [0.0, 10.07, 0.0], [0.0, 0.0, 10.136]], "fractional_positions": {"Mg": "0.9825 0.9944 0.9929; 0.4730 0.5031 0.4918", "Zr": "0.9822 0.9896 0.5028; 0.0166 0.7620 0.7537; 0.0129 0.7636 0.2496; 0.9879 0.4907 0.9992; 0.9893 0.4918 0.4995; 0.0165 0.2517 0.7469; 0.0192 0.2530 0.2445; 0.7669 0.9887 0.7567; 0.7686 0.9914 0.2480; 0.7391 0.7625 0.0070; 0.7299 0.7568 0.5026; 0.7677 0.4955 0.2494; 0.7328 0.2518 0.0068; 0.7382 0.2577 0.4989; 0.4873 0.9912 0.9965; 0.4866 0.9931 0.5054; 0.5111 0.7524 0.7406; 0.5141 0.7598 0.2513; 0.4851 0.4928 0.0027; 0.5132 0.2617 0.7495; 0.2633 0.9882 0.7532; 0.2600 0.9902 0.2429; 0.2331 0.7588 0.9988; 0.2344 0.7576 0.4988; 0.2689 0.4891 0.7480; 0.2668 0.4943 0.2517; 0.2293 0.2513 0.9992; 0.2390 0.2599 0.5011", "W": "0.7688 0.4875 0.7509; 0.5157 0.2675 0.2590", "O": "0.8651 0.8463 0.8731; 0.8807 0.8541 0.6260; 0.8651 0.8580 0.3772; 0.8775 0.8525 0.1286; 0.9287 0.5786 0.8089; 0.8114 0.5836 0.5853; 0.9314 0.5936 0.3243; 0.8161 0.5866 0.0680; 0.8530 0.3606 0.8672; 0.8881 0.3591 0.6262; 0.8626 0.3609 0.3746; 0.8866 0.3558 0.1210; 0.9289 0.0916 0.8160; 0.8141 0.0918 0.5733; 0.9268 0.0968 0.3284; 0.8160 0.0915 0.0746; 0.6166 0.8775 0.8731; 0.6324 0.8977 0.6252; 0.6159 0.8995 0.3748; 0.6325 0.8984 0.1234; 0.6907 0.6366 0.8117; 0.5673 0.6619 0.5676; 0.6839 0.6610 0.3203; 0.5706 0.6584 0.0706; 0.6208 0.3998 0.8747; 0.6555 0.3909 0.6385; 0.6034 0.3884 0.3766; 0.6310 0.3891 0.1339; 0.6741 0.1504 0.8360; 0.5681 0.1644 0.5699; 0.6766 0.1713 0.3110; 0.5598 0.1649 0.0864; 0.3660 0.8546 0.8737; 0.3833 0.8577 0.6245; 0.3659 0.8683 0.3732; 0.3874 0.8551 0.1219; 0.4351 0.5903 0.8248; 0.3142 0.5968 0.5766; 0.4284 0.5959 0.3142; 0.3157 0.5843 0.0678; 0.3682 0.3548 0.8796; 0.3862 0.3565 0.6250; 0.3720 0.3497 0.3682; 0.3953 0.3483 0.1337; 0.4344 0.0892 0.8168; 0.3180 0.0896 0.5669; 0.4421 0.1118 0.3138; 0.3187 0.0852 0.0642; 0.1177 0.8938 0.8765; 0.1322 0.8928 0.6260; 0.1127 0.8976 0.3750; 0.1388 0.8844 0.1292; 0.1774 0.6536 0.8227; 0.0621 0.6624 0.5686; 0.1810 0.6599 0.3217; 0.0634 0.6572 0.0696; 0.1112 0.3879 0.8737; 0.1365 0.3950 0.6231; 0.1180 0.3934 0.3736; 0.1383 0.3939 0.1228; 0.1856 0.1603 0.8164; 0.0684 0.1600 0.5681; 0.1876 0.1590 0.3196; 0.0712 0.1546 0.0748"}}, "notes_on_the_results": {"doubts": ["In every method the tetragonal cell has distorted with the cell's own period, and only 54 to 75% of the Hf and Zr that could have eight bonds keep them. That can halve its permittivity."]}, "run_times": ["one phase's search with PET-MAD, and its r²SCAN+rVV10 relaxations in our DFT code, 6 runs (96 atoms): 194 to 604 s each on 8 vCPUs (AMD EPYC, Intel Xeon).", "r²SCAN+rVV10 relaxations and responses to fields and strains, for 3 phases, in our DFT code (96 atoms): 2,832 s on 16 vCPUs (AMD EPYC).", "the phases relaxed again in r²SCAN, in our DFT code, with steps from PET-MAD (96 atoms): 374 s on 8 vCPUs (Intel Xeon).", "r²SCAN relaxations and responses to fields and strains, for 3 phases, in our DFT code (96 atoms): 1,696 s on 16 vCPUs (AMD EPYC).", "the phases relaxed again in PBEsol, in our DFT code, with steps from PET-MAD (96 atoms): 123 s on 8 vCPUs (AMD EPYC).", "PBEsol relaxations and responses to fields and strains, for 3 phases, in our DFT code (96 atoms): 755 s on 16 vCPUs (AMD EPYC).", "the phases relaxed again in LDA, in our DFT code, with steps from PET-MAD (96 atoms): 261 s on 8 vCPUs (Intel Xeon).", "LDA relaxations and responses to fields and strains, for 3 phases, in our DFT code (96 atoms): 763 s on 16 vCPUs (AMD EPYC).", "HSE06 relaxations and responses to fields and strains, for 3 phases, in our DFT code (96 atoms): 429 s on one H100."]}